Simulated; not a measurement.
{"formula": "SrMgAu4Zn2", "space_group": "R-3m", "property": "orbital make-up of the electronic states", "method": {"name": "r²SCAN, with Löwdin's projections of the states", "program": "our DFT code", "known_error": "In our tests on 61 crystals, our DFT code and VASP agreed within 0.05 eV on a centre and 1 point on a share nine times in ten, but another choice of orbitals often changes a share by 10 to 60% of itself, and typically moves a centre by 0.1 eV, or by 0.3 for an early metal's d and 0.7 for a metal's p."}, "notes": ["Our DFT code projects the states on free atoms' orbitals, made orthogonal by Löwdin's method, and our own script averages over energy, so counts and shares are approximate.", "A shell's centre is the mean energy of the middle 80% of its filled states, over all its element's atoms, and its marks are the means around their 10% and 90% points. Its count includes its share of the bonds, so a formally empty shell has one too.", "In our tests against measurement (in arXiv:1505.05245 and arXiv:2007.11150), r²SCAN put the d states of Zn and Cd 1.6 to 3.2 eV too high.", "Energies are from the Fermi level, and states are counted down to −12 eV, or −17 for Zn 3d. A shell may have gaps between its marks, so its centre is a mean and needn't be a level. Weight in a distant band can pull a mark far out, and the centre too.", "Densities of states are of both spins, and are converged to about 5%, except beside narrow peaks and in dips. Those at the Fermi level are averaged over about 0.1 eV, so beside a steep edge they take in its tail.", "The empty d shell of Sr is projected on for the shares, and not for the counts.", "The d shell of Sr is wide enough to take in part of the neighbours' states, so its weight at the Fermi level can be too high.", "These states are calculated without spin–orbit coupling, which would split Au 5d."], "caution": "Some of these results are doubtful; see the notes after them.", "structure": {"cell": {"a": 4.485, "c": 27.445}, "sites": [["Sr", "3a", 0, 0, 0], ["Mg", "3b", 0, 0, 0.5], ["Au", "6c", 0, 0, 0.1293], ["Au", "6c", 0, 0, 0.4034], ["Zn", "6c", 0, 0, 0.2376]], "relaxed_in": "r²SCAN", "starting_structure": "a calculated one from the Alexandria database"}, "values": {"filled_shells": {"Au 5d": {"electrons_per_atom": 9.8, "centre_eV": -4.81, "lower_mark_eV": -6.2, "upper_mark_eV": -3.7}, "Zn 3d": {"electrons_per_atom": 10.0, "centre_eV": -7.59, "lower_mark_eV": -7.8, "upper_mark_eV": -6.7}}, "states_at_the_fermi_level_per_eV_per_atom": 0.34, "mean_states_per_eV_per_atom_in_ranges_from_the_fermi_level": {"−1.5 to 0 eV": 0.31, "−0.3 to 0 eV": 0.32, "0 to 0.3 eV": 0.34, "0 to 1.5 eV": 0.35}, "shares_at_the_fermi_level_percent": {"Sr 4d": 20, "Au 5d": 8, "the rest": 72}, "states_at_the_fermi_level_per_eV_per_atom_of_its_element": {"Sr 4d": 0.54, "Au 5d": 0.057, "Zn 3d": 0.005}}, "ground_state": {"method": "r²SCAN", "program": "our DFT code", "energy_above_hull_meV_per_atom": 89, "magnetic_order": "none"}, "notes_on_the_results": {"notes": ["Within 1.5 eV of the Fermi level the density of states, per eV and atom and averaged over about 0.1 eV, is highest (0.40) at +1.45 eV. Within 1.5 eV of the Fermi level it is lowest (0.26) at −1.05 eV.", "The rest of the states lies in shells that aren't named, such as most elements' outer s, or in no orbital, as between the atoms. At the Fermi level it is so large that the named shells are a poor description. Most metals' empty p shells aren't projected on, so their neighbours' counts and shares take in part of that weight."]}, "run_times": {"this_property": ["Our DFT code, r²SCAN single point with density of states, 2 runs (8 atoms, 9×9×9 k-mesh, 17×17×17 k-mesh for the density of states): 28 s each on 16 vCPUs (AMD EPYC).", "Of these, the runs added for the analysis of the shells (methods run: r²SCAN) used 7.5 vCPU-minutes.", "Of these, the runs added for the analysis of the Fermi level (methods run: r²SCAN) used 7.5 vCPU-minutes.", "A calculation may also rest on runs that weren't added for it."]}}